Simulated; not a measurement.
{"formula": "MgIr3B4", "space_group": "Cmcm", "property": "relaxed structure and formation energy", "method": {"name": "r²SCAN", "program": "our DFT code", "known_error": "On alloys and other crystals with few anions or none in our tests, it missed measured formation enthalpies by 0.05 eV per atom and volumes by 1.5% on average. Its competing phases and elements may have used any of our builds. Put on one zero, their energies agreed within 0.13 meV per atom in nine of ten, but about one magnetic run in fifty ended in another state."}, "notes": ["A learned potential took the relaxation's first steps, and DFT finished it. No distortion of lower symmetry was looked for, except any that an order of spins or orbitals brings, so the crystal may be unstable against one.", "The values with spin–orbit coupling rest on a further run, with no atom moved. All the others leave it out. In our tests on six compounds, our DFT code and VASP differed by 0.01 eV per atom on average in the coupling's effect on the formation energy.", "The hull is built from a list of measured and predicted phases of these elements, in the same method. Most of those were relaxed by a learned potential and then loosely by DFT, which in a few left the potential's cell as it was.", "In our tests the cohesive energies of 22 transition metals missed by 0.4 eV per atom on average, and a compound carries its elements' errors in proportion.", "The states at the Fermi level are averaged over about 0.1 eV.", "A label such as Ir1 counts that element's sites, in the structure's order.", "The formation energy is relative to hcp Mg, fcc Ir and α-rhombohedral B.", "Our list of phases has no other structure of this formula, so none was compared."], "structure": {"cell": {"a": 3.122, "b": 11.458, "c": 9.61}, "sites": [["Mg", "4a", 0, 0, 0], ["Ir", "4c", 0, 0.4837, 0.25], ["Ir", "8f", 0, 0.3005, 0.6099], ["B", "4c", 0, 0.1302, 0.25], ["B", "4c", 0, 0.8522, 0.25], ["B", "8f", 0, 0.3416, 0.1057]], "relaxed_in": "r²SCAN", "before_relaxation": {"source": "a calculated one from the Open Quantum Materials Database", "space_group": "Cmcm", "cell": {"a": 3.131, "b": 11.508, "c": 9.674}, "sites": [["Mg", "4a", 0, 0, 0], ["Ir", "4c", 0, 0.4834, 0.25], ["Ir", "8f", 0, 0.3007, 0.6097], ["B", "4c", 0, 0.13, 0.25], ["B", "4c", 0, 0.8515, 0.25], ["B", "8f", 0, 0.341, 0.1065]]}}, "values": {"formation_energy_eV_per_atom": -0.331, "energy_above_hull_meV_per_atom": 42, "cohesive_energy_eV_per_atom": 6.31, "band_gap_eV": 0.0, "states_at_fermi_level_per_eV_per_atom": 0.17, "unenhanced_sommerfeld_coefficient_mJ_per_K2_per_mol_of_atoms": 0.39, "density_g_per_cm3": 12.45, "volume_Å3_per_atom": 10.74, "magnetic_order": "none", "formation_energy_with_spin_orbit_eV_per_atom": -0.315, "band_gap_with_spin_orbit_eV": 0.0, "states_at_fermi_level_with_spin_orbit_per_eV_per_atom": 0.17, "dimensions_of_bonding": 3, "is_polar": false, "nearest_neighbours_Å": {"B–B": 2.09, "Ir–B": 2.12, "Mg–B": 2.6}, "neighbours": {"Mg": "8 B (4 at 2.60, 2 at 2.83 and 2 at 2.94 Å), 8 Ir (4 at 2.87 and 4 at 2.96 Å) and 2 Mg at 3.12 Å", "Ir1": "6 B (2 at 2.14, 2 at 2.17 and 2 at 2.29 Å), 2 Ir at 2.82 Å and 4 Mg at 2.87 Å", "Ir2": "6 B (1 at 2.12, 3 at 2.21 and 2 at 2.26 Å), 4 Ir (1 at 2.69, 1 at 2.82 and 2 at 2.87 Å) and 2 Mg at 2.96 Å", "B1": "6 Ir (4 at 2.21 and 2 at 2.29 Å) and 2 Mg at 2.83 Å", "B2": "4 B at 2.09 Å, 4 Ir (2 at 2.17 and 2 at 2.21 Å) and 2 Mg at 2.94 Å", "B3": "2 B at 2.09 Å, 4 Ir (1 at 2.12, 1 at 2.14 and 2 at 2.26 Å) and 2 Mg at 2.60 Å"}, "lowest_mixture_of_other_formulas": [{"formula": "MgIr2B2", "space_group": "Fddd", "share_of_atoms": 0.625, "formation_energy_eV_per_atom": -0.491, "structure_is_by_analogy": true}, {"formula": "Ir4B5", "space_group": "P2_1/m", "share_of_atoms": 0.281, "formation_energy_eV_per_atom": -0.238, "structure_is_from": "our own calculations"}, {"formula": "B", "share_of_atoms": 0.094}], "energy_above_that_mixture_meV_per_atom": 42}, "notes_on_the_results": {"notes": ["No lower state came from starting with parallel or opposed spins.", "Its electrons could fill whole bands, but these overlap the next by at least 1.61 eV."]}, "run_times": {"relaxation_and_ground_state": ["The learned potential PET-MAD, first guess at the structure, which DFT may not use (16 atoms): 12 s on 4 vCPUs (AMD EPYC).", "Our DFT code, r²SCAN single point, 12 runs: from 10 s (16 atoms, 81 k-points, spin-polarised) to 1.9 min (32 atoms, 96 k-points, spin-polarised, light settings) on 4 vCPUs, summing to 8.5 min.", "Our DFT code, r²SCAN relaxation (16 atoms, 240 k-points, 10 steps): 72 s on 4 vCPUs (Intel Xeon Platinum 8488C).", "Our DFT code, r²SCAN single point with band energies (16 atoms, 324 k-points, bands at 242 k-points): 26 s on 4 vCPUs (AMD EPYC 9R45).", "Our DFT code, r²SCAN single point with density of states (16 atoms, 108 k-points, 864-point k-mesh for the density of states): 19 s on 4 vCPUs (AMD EPYC).", "Our DFT code, r²SCAN+SOC single point with density of states (16 atoms, 108 k-points, 864-point k-mesh for the density of states): 4 s on one H100 GPU.", "Together these used 43 vCPU-minutes and 4 s of an H100."]}}